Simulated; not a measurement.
{"formula": "KCu3Se2", "space_group": "C2/m", "property": "infrared spectrum", "method": {"name": "r²SCAN, from the harmonic vibrations at Γ and the Born charges", "program": "dft", "known_error": "In our tests of r²SCAN on 200 measured infrared and Raman lines of 41 crystals, half of the frequencies were within 1.6% and nine in ten within 7%, soft ones worst, but no intensity was compared with a measurement."}, "notes": ["By symmetry, the optical modes are 12Ag + 6Bg, seen in Raman spectra alone; and 5Au + 10Bu, seen in infrared spectra alone.", "Only a few kinds of bond are examined in naming a mode's motion, so it may also stretch others.", "The lines are at their harmonic, transverse frequencies, and a negative one is imaginary. Stability away from Γ wasn't calculated. Intensities are areas, averaged over directions and for a mole of the formula as it's written. A relative one has the largest as 100, and is null where symmetry forbids the line. Brackets give the direction of the field that is absorbed. Only the main shares of the kinetic energy are given.", "The remaining notes are on the crystal's structure and ground state.", "r²SCAN puts Cu's and Ag's filled d levels too high, so such a compound's gap is typically 0.6 to 1.1 eV too narrow, and can close."], "caution": "Some of these results are doubtful; see the notes after them.", "values": {"infrared_active_lines": 15, "strongest_line_cm-1": null, "as_calculated_for_the_unstable_structure": {"strongest_line_cm-1": 121, "its_intensity_km_per_mol": 144, "total_intensity_km_per_mol": 562, "highest_polar_longitudinal_frequency_cm-1": 223, "lines": [{"frequency_cm-1": -26, "symmetry": "Au (∥ b)", "relative_intensity": 28, "raman_active": false, "kinetic_energy": "Cu 79%, Se 20%", "motion": "stretches Cu–Se"}, {"frequency_cm-1": 34, "symmetry": "Bg", "relative_intensity": null, "raman_active": true, "kinetic_energy": "Cu 62%, Se 37%"}, {"frequency_cm-1": 40, "symmetry": "Bu (⊥ b)", "relative_intensity": 0, "raman_active": false, "kinetic_energy": "Cu 96%"}, {"frequency_cm-1": 55, "symmetry": "Ag", "relative_intensity": null, "raman_active": true, "kinetic_energy": "Cu 63%, Se 33%"}, {"frequency_cm-1": 59, "symmetry": "Bu (⊥ b)", "relative_intensity": 7, "raman_active": false, "kinetic_energy": "Cu 86%"}, {"frequency_cm-1": 65, "symmetry": "Bg", "relative_intensity": null, "raman_active": true, "kinetic_energy": "Se 61%, Cu 33%"}, {"frequency_cm-1": 65, "symmetry": "Ag", "relative_intensity": null, "raman_active": true, "kinetic_energy": "Cu 75%, Se 20%"}, {"frequency_cm-1": 67, "symmetry": "Au (∥ b)", "relative_intensity": 8, "raman_active": false, "kinetic_energy": "Se 61%, Cu 39%"}, {"frequency_cm-1": 87, "symmetry": "Ag", "relative_intensity": null, "raman_active": true, "kinetic_energy": "Cu 79%, Se 17%"}, {"frequency_cm-1": 89, "symmetry": "Ag", "relative_intensity": null, "raman_active": true, "kinetic_energy": "Se 56%, Cu 31%"}, {"frequency_cm-1": 90, "symmetry": "Au (∥ b)", "relative_intensity": 9, "raman_active": false, "kinetic_energy": "Cu 47%, K 47%"}, {"frequency_cm-1": 92, "symmetry": "Bu (⊥ b)", "relative_intensity": 20, "raman_active": false, "kinetic_energy": "K 80%"}, {"frequency_cm-1": 93, "symmetry": "Bg", "relative_intensity": null, "raman_active": true, "kinetic_energy": "Cu 89%"}, {"frequency_cm-1": 99, "symmetry": "Bg", "relative_intensity": null, "raman_active": true, "kinetic_energy": "K 80%, Cu 16%"}, {"frequency_cm-1": 101, "symmetry": "Ag", "relative_intensity": null, "raman_active": true, "kinetic_energy": "K 72%, Cu 17%"}, {"frequency_cm-1": 104, "symmetry": "Bu (⊥ b)", "relative_intensity": 2, "raman_active": false, "kinetic_energy": "Cu 66%, Se 33%"}, {"frequency_cm-1": 112, "symmetry": "Ag", "relative_intensity": null, "raman_active": true, "kinetic_energy": "Cu 77%"}, {"frequency_cm-1": 118, "symmetry": "Bu (⊥ b)", "relative_intensity": 9, "raman_active": false, "kinetic_energy": "Cu 45%, Se 35%, K 20%"}, {"frequency_cm-1": 121, "symmetry": "Au (∥ b)", "relative_intensity": 100, "raman_active": false, "kinetic_energy": "K 41%, Se 34%, Cu 25%"}, {"frequency_cm-1": 124, "symmetry": "Bu (⊥ b)", "relative_intensity": 72, "raman_active": false, "kinetic_energy": "K 75%"}, {"frequency_cm-1": 125, "symmetry": "Bg", "relative_intensity": null, "raman_active": true, "kinetic_energy": "Se 50%, Cu 38%", "motion": "stretches Cu–Se"}, {"frequency_cm-1": 132, "symmetry": "Ag", "relative_intensity": null, "raman_active": true, "kinetic_energy": "Cu 91%"}, {"frequency_cm-1": 138, "symmetry": "Ag", "relative_intensity": null, "raman_active": true, "kinetic_energy": "K 88%"}, {"frequency_cm-1": 171, "symmetry": "Bu (⊥ b)", "relative_intensity": 38, "raman_active": false, "kinetic_energy": "Se 59%, Cu 40%", "motion": "stretches Cu–Se"}, {"frequency_cm-1": 175, "symmetry": "Ag", "relative_intensity": null, "raman_active": true, "kinetic_energy": "Se 91%", "motion": "stretches Cu–Se"}, {"frequency_cm-1": 180, "symmetry": "Bg", "relative_intensity": null, "raman_active": true, "kinetic_energy": "Cu 63%, Se 37%", "motion": "stretches Cu–Se"}, {"frequency_cm-1": 181, "symmetry": "Ag", "relative_intensity": null, "raman_active": true, "kinetic_energy": "Se 52%, Cu 45%", "motion": "stretches Cu–Se"}, {"frequency_cm-1": 183, "symmetry": "Bu (⊥ b)", "relative_intensity": 62, "raman_active": false, "kinetic_energy": "Se 56%, Cu 42%", "motion": "stretches Cu–Se"}, {"frequency_cm-1": 188, "symmetry": "Au (∥ b)", "relative_intensity": 12, "raman_active": false, "kinetic_energy": "Cu 61%, Se 38%", "motion": "stretches Cu–Se"}, {"frequency_cm-1": 188, "symmetry": "Bu (⊥ b)", "relative_intensity": 18, "raman_active": false, "kinetic_energy": "Se 62%, Cu 38%", "motion": "stretches Cu–Se"}, {"frequency_cm-1": 205, "symmetry": "Ag", "relative_intensity": null, "raman_active": true, "kinetic_energy": "Se 61%, Cu 38%", "motion": "stretches Cu–Se"}, {"frequency_cm-1": 219, "symmetry": "Ag", "relative_intensity": null, "raman_active": true, "kinetic_energy": "Cu 67%, Se 33%", "motion": "stretches Cu–Se"}, {"frequency_cm-1": 221, "symmetry": "Bu (⊥ b)", "relative_intensity": 4, "raman_active": false, "kinetic_energy": "Cu 65%, Se 35%", "motion": "stretches Cu–Se"}]}}, "structure": {"cell": {"a": 15.172, "b": 3.995, "c": 8.4, "beta": 112.23}, "sites": [["K", "4i", 0.1356, 0, 0.0477], ["Cu", "4i", 0.0603, 0, 0.4135], ["Cu", "4i", 0.3106, 0, 0.5527], ["Cu", "4i", 0.4143, 0, 0.3775], ["Se", "4i", 0.1976, 0, 0.6878], ["Se", "4i", 0.4777, 0, 0.7663]], "relaxed_in": "r²SCAN", "starting_structure": "a calculated one from the Open Quantum Materials Database"}, "ground_state": {"method": "r²SCAN", "program": "dft", "energy_above_hull_meV_per_atom": 23, "magnetic_order": "none"}, "notes_on_the_results": {"notes": ["No line or strength counts as a value, since the structure is unstable.", "The Born charges, as means over directions and each element's atoms, are 1.38 for K, 0.84 for Cu and −1.95 for Se. A line's dipole needn't follow from the mean Born charges, since their principal values run from 1.07 to 1.96 for K, from 0.27 to 1.30 for Cu and from −2.72 to −1.57 for Se.", "An imaginary frequency means that in r²SCAN the crystal would distort along that vibration. Moving the atoms along the vibration at 26i cm⁻¹ would lower the space group to C2.", "The remaining notes are on the crystal's structure and ground state.", "Learned potentials relaxed some other structures of this formula and put them higher, and DFT didn't calculate them, so one may still be lower."]}, "run_times": {"this_property": ["r²SCAN DFPT Γ-point phonons, permittivity and Born charges with their ground state (12 atoms, 200 k-points, further k-points of its own for the field's response): 1.7 min on 16 vCPUs (AMD EPYC).", "r²SCAN DFPT Γ-point phonons with their ground state (12 atoms, 756 k-points): 5.3 min on 16 vCPUs (Intel Xeon).", "Together these used 1.9 vCPU-hours."]}}